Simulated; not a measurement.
{"formula": "AgScMo2O8", "space_group": "P-3m1", "property": "spin–orbit splittings at the band edges", "method": {"name": "r²SCAN with spin–orbit coupling", "program": "dft", "known_error": "In our tests on 11 semiconductors with no atom heavier than tellurium, r²SCAN's split-off energies were typically 5% under the measured ones (in Carrier and Wei, arXiv:cond-mat/0403409), while its gaps are usually too narrow, and its spin splittings have had only one test against measurement (Sakano et al., arXiv:1205.3005)."}, "notes": ["The bands, and so the gap, were made self-consistent with spin–orbit coupling, with no atom moved.", "The crystal has an inversion, which with time reversal keeps every level twofold, so no band's spins are split.", "Coordinates of k are in the reciprocal axes of the conventional cell.", "The remaining notes are on the crystal's structure and ground state.", "r²SCAN puts Cu's and Ag's filled d levels too high, so such a compound's gap is typically 0.8 to 1.5 eV too narrow, and can close."], "structure": {"cell": {"a": 5.808, "c": 6.399}, "sites": [["Ag", "1a", 0, 0, 0], ["Sc", "1b", 0, 0, 0.5], ["Mo", "2d", "1/3", "2/3", 0.2128], ["O", "2d", "1/3", "2/3", 0.9452], ["O", "6i", 0.1648, 0.8352, 0.3014]], "relaxed_in": "r²SCAN", "starting_structure": "a calculated one from the Alexandria database"}, "values": {"r²SCAN_gap_without_the_coupling_eV": 3.2, "r²SCAN_gap_with_the_coupling_eV": 3.12, "valence_top_at": "near k = (0.17, 0, 0)", "conduction_bottom_at": "Γ", "valence_spin_splitting_meV": 0, "valence_spin_splitting_coefficient_α_eV_Å": 0, "conduction_spin_splitting_meV": 0, "conduction_spin_splitting_coefficient_α_eV_Å": 0}, "ground_state": {"method": "r²SCAN", "program": "dft", "energy_above_hull_meV_per_atom": 24, "magnetic_order": "none"}, "notes_on_the_results": {"notes": ["Without the coupling, neither edge is a threefold level that lies clear of the other bands, so no split-off energy is given."]}, "run_times": {"this_property": ["r²SCAN+SOC single point with band energies (12 atoms, 4×4×4 k-mesh, with a search for the band edges over many further k-points): 9 s on 16 vCPUs (AMD EPYC)."]}}